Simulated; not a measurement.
{"formula": "Ca2Ag2F7", "space_group": "C2/m", "property": "effective masses", "method": {"name": "r²SCAN without spin–orbit coupling or phonons, as the bare bands' conductivity masses, averaged over each edge's carriers at 300 K", "program": "The DFT code and BoltzTraP2 26.3.1"}, "notes": ["A carrier's mass is the harmonic mean over directions.", "The distance to the next band is the least at one k-point, among the states within 0.1 eV of the edge.", "A density-of-states mass is that of one band with both spins which would hold as many carriers.", "The moments are held in their order, which a real crystal may have lost at 300 K. Another order, even of nearly the same energy, can halve or double a heavy mass.", "Coordinates of k are in the reciprocal axes of the conventional cell.", "The remaining notes are on the crystal's structure and ground state.", "r²SCAN can choose the wrong magnetic order, or give one to a crystal that really has none."], "caution": "Some of these results are doubtful; see the notes after them.", "values": {"electron_mass_mₑ": 15, "electron_masses_by_direction_mₑ": {"at 19° from c": 8.7, "along b": 20, "at 19° from the normal to the bc plane": 25}, "electron_density_of_states_mass_mₑ": 9.7, "effective_density_of_conduction_states_at_300_K_per_cm3": 7.6e+20, "conduction_bottom_at": "near k = (0.75, 0, −0.25)", "distance_to_the_next_conduction_band_of_its_spin_eV": 2.87, "distance_to_the_conduction_bottom_of_the_other_spin_eV": 2.68, "hole_mass_mₑ": 11, "hole_masses_by_direction_mₑ": {"at 20° from c": 6.2, "along b": 13, "at 15° from [101]": 37}, "hole_density_of_states_mass_mₑ": 6.9, "effective_density_of_valence_states_at_300_K_per_cm3": 4.5e+20, "valence_top_at": "Γ", "distance_to_the_next_valence_band_of_its_spin_eV": 0.7, "distance_to_the_valence_top_of_the_other_spin_eV": 0.22}, "structure": {"cell": {"a": 6.747, "b": 10.276, "c": 6.05, "beta": 100.91}, "sites": [["Ag", "4i", 0.2687, 0, 0.385], ["Ca", "4g", 0, 0.3174, 0], ["F", "2c", 0, 0, 0.5], ["F", "4i", 0.4456, 0, 0.7706], ["F", "8j", 0.2388, 0.1909, 0.1924]], "relaxed_in": "r²SCAN", "starting_structure": "a calculated one from the Alexandria database"}, "ground_state": {"method": "r²SCAN", "program": "dft", "energy_above_hull_meV_per_atom": 149, "magnetic_order": "ferromagnetic", "kind_of_order_is_decided_in_this_method": false}, "notes_on_the_results": {"notes": ["HSE06 puts the conduction bottom near k = (0.64, 0, −0.22), so the electrons' masses may differ from these.", "HSE06 puts the valence top near k = (0.64, 0, −0.22), so the holes' masses may differ from these.", "The gap of these bands, 0.72 eV, is well under HSE06's, 1.44, so their edges may be other states than the real ones, or have other shapes.", "The remaining notes are on the crystal's structure and ground state.", "The magnetic order is undecided, since the lowest states are too close to rank with confidence.", "The gap depends on the order: in r²SCAN and on the same k-points, another state, with opposed spins and no net moment, has a gap that is 0.08 eV wider.", "Where a spin is spread over several atoms, as here, the gap in r²SCAN was typically about half of HSE06's in our tests."], "on_the_method": {"known_error": "We have no test on magnets or on bands as narrow as its electrons' and holes', whose masses depend strongly on the functional, and whose real carriers often hop as small polarons."}}, "run_times": {"this_property": ["r²SCAN single point with band energies, 5 runs (11 atoms, 192 k-points, spin-polarised): from 11 s (bands at 1 k-point) to 40 s (bands at 297 k-points) on 16 vCPUs (AMD EPYC), summing to 2.2 min.", "BoltzTraP2, band interpolation and Boltzmann transport (11 atoms, 3 bands, 334 irreducible k-points): 3 s on 4 vCPUs (Intel Xeon).", "Together these used 35 vCPU-minutes."]}}